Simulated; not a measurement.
{"formula": "CsNpSeS", "space_group": "P-3m1", "property": "magnetic ground state among collinear orders", "method": {"name": "r²SCAN+rVV10", "program": "dft", "known_error": "On compounds of Ce, Yb and the actinides in our tests, it told rightly whether a magnet has a net moment or is an antiferromagnet in 29 of 41, and gave moments to 30 of 43 that have no magnetic order."}, "notes": ["The moments are spins alone, and a site's is that within a sphere whose radius is about 0.4 of its atom's shortest bond.", "A label such as Np1 counts that element's sites, in the structure's order.", "The values with spin–orbit coupling rest on a further run, with no atom moved and the spins started along c. All the others leave it out. A small change in an actinide's spin doesn't show that the coupling matters little.", "A partly filled 5f shell has several states in r²SCAN, and a calculation can end in one that is up to 0.1 eV per atom above the lowest, with another gap and another ranking of the magnetic orders.", "The moments on neptunium are the spins alone, without the orbital moment, which opposes the spin and is usually as large or larger. The real moments on neptunium, and their order, may be quite different, or they may vanish.", "r²SCAN puts the filled 5f levels of neptunium too high and the empty ones too low, so the real gap may be much wider than r²SCAN's.", "The ground state's two gaps alone don't show whether spin–orbit coupling has inverted the bands.", "With spin–orbit coupling a gap in r²SCAN+rVV10 is usually too narrow, unless the bands are inverted, so it needn't be nearer the real one than the gap without."], "caution": "Some of these results are doubtful; see the notes after them.", "values": {"magnetic_order": "ferromagnetic", "kind_of_order_is_decided_in_this_method": false, "net_moment_μB_per_formula_unit": 4.0, "magnetisation_T": 0.36, "site_moments_μB": {"Np1": 3.68, "Np2": 3.72, "Se": -0.04, "S": -0.04}, "with_spin_orbit": {"sizes_of_spin_moments_μB": {"Np": 3.56}, "net_spin_moment_μB_per_formula_unit": 3.88}, "without_it_on_the_same_k_points": {"sizes_of_spin_moments_μB": {"Np": 3.7}, "net_spin_moment_μB_per_formula_unit": 4.0}, "list_of_orders": [{"order": "spins opposed in 2/3 of the Np1–Np1 pairs at 4.27 Å, none of the Np2–Np2 pairs at 4.27 Å and half of the Np1–Np2 pairs at 8.14 Å", "energy_meV_per_magnetic_atom": -18.0}, {"order": "parallel spins", "energy_meV_per_magnetic_atom": 0}, {"order": "spins opposed in none of the Np1–Np1 pairs at 4.27 Å, none of the Np2–Np2 pairs at 4.27 Å and all of the Np1–Np2 pairs at 8.14 Å", "energy_meV_per_magnetic_atom": 0.0}]}, "structure": {"cell": {"a": 4.266, "c": 16.281}, "sites": [["Cs", "2d", "1/3", "2/3", 0.2424], ["Np", "1a", 0, 0, 0], ["Np", "1b", 0, 0, 0.5], ["Se", "2d", "1/3", "2/3", 0.5989], ["S", "2d", "1/3", "2/3", 0.9109]], "relaxed_in": "r²SCAN+rVV10", "starting_structure": "a calculated one from the Open Quantum Materials Database"}, "ground_state": {"method": "r²SCAN+rVV10", "program": "dft", "energy_above_hull_meV_per_atom": 2}, "notes_on_the_results": {"notes": ["By their coarse meshes of k-points, the list's energies can be several meV off.", "The magnetic order is undecided, since the states that were compared may fill their orbitals differently. The values are for the one that ends lowest.", "This is the lowest state found from eight collinear starts. The list's distances and energies, per Np, are from rougher runs with fewer k-points, on the structure relaxed from parallel spins. With the two compared states relaxed and with the full k-points, the best other state (spins opposed in 2/3 of the Np1–Np1 pairs at 4.27 Å, 2/3 of Np2–Np2 at 4.27 Å and all of Np1–Np2 at 8.14 Å) lies 4.1 meV per Np higher. The gap depends on the magnetic order: on the k-points of the final runs in r²SCAN+rVV10, an order with opposed spins at +4.1 meV per Np has a gap about 0.7 eV wider than the given order's. The list leaves out further states, from +0.9 up.", "The rougher runs and the final ones disagree by far more than their k-points explain, so they probably reached different fillings of the orbitals. So the differences from parallel spins in the list aren't couplings of the spins, and the order is in doubt.", "A run with spin–orbit coupling can settle in several states, so it was started both afresh and from the saved density of a run without the coupling. The start from the density gives the values with the coupling, since it ended 142 meV per Np atom below the fresh start, which had no gap, or one under 0.05 eV. The run without the coupling on the same k-mesh was started from the saved density too, since a fresh one doesn't reliably find the ground state. These starts can't rule out a still lower state. Each run that read the density was on the DFT code, and its time includes a repeat of the run that saved it."]}}